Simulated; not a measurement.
{"formula": "MgAl2O4", "space_group": "R3m", "property": "relaxed structure and formation energy", "method": {"name": "r²SCAN", "program": "dft", "known_error": "On oxides and halides in our tests, it missed measured formation enthalpies by 0.07 eV per atom and volumes by 1% on average. Its competing phases and elements may have used any of our builds. Put on one zero, their energies agreed within 0.13 meV per atom in nine of ten, but about one magnetic run in fifty ended in another state."}, "notes": ["A learned potential took the relaxation's first steps, and DFT finished it. No distortion of lower symmetry was looked for, except any that an order of spins or orbitals brings, so the crystal may be unstable against one.", "The hull is built from a list of measured and predicted phases of these elements, in the same method. Most of those were relaxed by a learned potential and then loosely by DFT, which in a few left the potential's cell as it was.", "A label such as Mg1 counts that element's sites, in the structure's order.", "The formation energy is relative to hcp Mg, fcc Al and O₂ molecules.", "The gap in r²SCAN is typically 20 to 30% too narrow, by our tests."], "values": {"formation_energy_eV_per_atom": -3.239, "energy_above_hull_meV_per_atom": 16, "cohesive_energy_eV_per_atom": 6.13, "band_gap_eV": 5.27, "gap_is_direct": true, "least_direct_gap_eV": 5.27, "density_g_per_cm3": 3.58, "volume_Å3_per_atom": 9.42, "magnetic_order": "none", "dimensions_of_bonding": 3, "is_polar": true, "nearest_neighbours_Å": {"Al–O": 1.81, "Mg–O": 1.9}, "neighbours": {"Mg1, Mg4, Mg5, Mg7 and Mg10": "4 O at 1.93 to 1.99 Å [MgO₄ tetrahedron]", "Mg2, Mg6 and Mg8": "4 O at 1.90 to 1.99 Å [MgO₄ tetrahedron]", "Mg3 and Mg9": "6 O at 1.98 to 2.08 Å [MgO₆ octahedron, angles 83 to 97°]", "Al1, Al3, Al5, Al6, Al7, Al8, Al9 and Al10": "6 O at 1.87 to 2.05 Å [AlO₆ octahedron, angles 82 to 98°]", "Al2 and Al4": "4 O at 1.81 to 1.84 Å [AlO₄ tetrahedron]", "O1, O2, O3, O5, O6, O7, O9, O10, O11, O12, O13, O16, O17, O18, O19 and O20": "3 Al at 1.81 to 1.96 Å and 1 Mg at 1.91 to 2.08 Å", "O4": "4 Al (1 at 1.82 and 3 at 2.05 Å)", "O8": "4 Al (1 at 1.84 and 3 at 2.02 Å)", "O14 and O15": "2 Al at 1.87 Å and 2 Mg at 1.90 to 2.00 Å"}, "shortest_distances_of_other_pairs_Å": {"Al–Al": 2.78, "Mg–Al": 2.81, "Mg–Mg": 3.35}, "lowest_mixture_of_other_formulas": [{"formula": "Mg3Al14O24", "space_group": "Cm", "share_of_atoms": 0.837, "formation_energy_eV_per_atom": -3.26, "structure_is_from": "the Materials Project"}, {"formula": "MgO", "space_group": "Fm-3m", "share_of_atoms": 0.163, "formation_energy_eV_per_atom": -2.973, "structure_is_from": "the Materials Project"}], "energy_above_that_mixture_meV_per_atom": -25}, "measured": ["Measured on MgAl2O4 (Fd-3m): cohesive energy 6.101 eV per atom.", "Measured on MgAl2O4 (Fd-3m): density 3.6 g/cm³.", "Measured on MgAl2O4 (spinel): density 3.6 g/cm³ (polycrystal, true density of electrofused product, pores excluded).", "Measured on MgAl2O4 (Fd-3m): density 3.582 g/cm³ (298 K).", "Measured on MgAl2O4 (Fd-3m): formation enthalpy -2299.1 kJ/mol (298.15 K, oxide melt solution calorimetry).", "Measured on MgAl2O4 (Fd-3m): formation enthalpy -2306.2 kJ/mol, or -3.4146 eV/atom (298 K).", "Measured on MgAl2O4 (spinel, Fd-3m): formation enthalpy -2299.9 kJ/mol, or -3.4053 eV/atom.", "Measured on MgAl2O4 (Fd-3m): volume 9.87 Å³/atom (diffraction).", "Measured on MgAl2O4 (Fd-3m): volume 9.45 Å³/atom (diffraction)."], "structure": {"cell": {"a": 5.71, "c": 70.061}, "sites": [["Mg", "3a", 0, 0, 0], ["Mg", "3a", 0, 0, 0.0481], ["Mg", "3a", 0, 0, 0.1238], ["Mg", "3a", 0, 0, 0.1991], ["Mg", "3a", 0, 0, 0.2494], ["Mg", "3a", 0, 0, 0.4484], ["Mg", "3a", 0, 0, 0.5994], ["Mg", "3a", 0, 0, 0.6489], ["Mg", "3a", 0, 0, 0.7234], ["Mg", "3a", 0, 0, 0.8493], ["Al", "3a", 0, 0, 0.3243], ["Al", "3a", 0, 0, 0.4001], ["Al", "3a", 0, 0, 0.5247], ["Al", "3a", 0, 0, 0.7995], ["Al", "3a", 0, 0, 0.9245], ["Al", "9b", 0.167, 0.833, 0.5577], ["Al", "9b", 0.1667, 0.8333, 0.9577], ["Al", "9b", 0.1691, 0.8309, 0.1577], ["Al", "9b", 0.1694, 0.8306, 0.3573], ["Al", "9b", 0.1712, 0.8288, 0.7575], ["O", "3a", 0, 0, 0.0762], ["O", "3a", 0, 0, 0.1707], ["O", "3a", 0, 0, 0.2769], ["O", "3a", 0, 0, 0.3741], ["O", "3a", 0, 0, 0.4768], ["O", "3a", 0, 0, 0.5715], ["O", "3a", 0, 0, 0.6761], ["O", "3a", 0, 0, 0.7732], ["O", "3a", 0, 0, 0.8769], ["O", "3a", 0, 0, 0.9717], ["O", "9b", 0.1485, 0.8515, 0.3065], ["O", "9b", 0.1477, 0.8523, 0.5069], ["O", "9b", 0.1487, 0.8513, 0.9066], ["O", "9b", 0.1528, 0.8472, 0.1055], ["O", "9b", 0.1539, 0.8461, 0.7049], ["O", "9b", 0.1698, 0.8302, 0.8091], ["O", "9b", 0.1734, 0.8266, 0.4092], ["O", "9b", 0.1844, 0.8156, 0.2085], ["O", "9b", 0.1849, 0.8151, 0.6084], ["O", "9b", 0.1874, 0.8126, 0.0085]], "relaxed_in": "r²SCAN", "before_relaxation": {"source": "a calculated one from the Materials Project", "space_group": "R3m", "cell": {"a": 5.771, "c": 70.824}, "sites": [["Mg", "3a", 0, 0, 0], ["Mg", "3a", 0, 0, 0.0482], ["Mg", "3a", 0, 0, 0.1239], ["Mg", "3a", 0, 0, 0.199], ["Mg", "3a", 0, 0, 0.2494], ["Mg", "3a", 0, 0, 0.4484], ["Mg", "3a", 0, 0, 0.5993], ["Mg", "3a", 0, 0, 0.649], ["Mg", "3a", 0, 0, 0.7235], ["Mg", "3a", 0, 0, 0.8492], ["Al", "3a", 0, 0, 0.3244], ["Al", "3a", 0, 0, 0.4002], ["Al", "3a", 0, 0, 0.5246], ["Al", "3a", 0, 0, 0.7995], ["Al", "3a", 0, 0, 0.9244], ["Al", "9b", 0.167, 0.833, 0.5577], ["Al", "9b", 0.1668, 0.8332, 0.9577], ["Al", "9b", 0.1693, 0.8307, 0.1577], ["Al", "9b", 0.1695, 0.8305, 0.3574], ["Al", "9b", 0.1714, 0.8286, 0.7576], ["O", "3a", 0, 0, 0.0762], ["O", "3a", 0, 0, 0.1706], ["O", "3a", 0, 0, 0.2769], ["O", "3a", 0, 0, 0.3743], ["O", "3a", 0, 0, 0.4768], ["O", "3a", 0, 0, 0.5714], ["O", "3a", 0, 0, 0.6762], ["O", "3a", 0, 0, 0.7733], ["O", "3a", 0, 0, 0.8769], ["O", "3a", 0, 0, 0.9717], ["O", "9b", 0.1485, 0.8515, 0.3065], ["O", "9b", 0.1476, 0.8524, 0.5069], ["O", "9b", 0.1486, 0.8514, 0.9065], ["O", "9b", 0.1527, 0.8473, 0.1055], ["O", "9b", 0.1538, 0.8462, 0.705], ["O", "9b", 0.1696, 0.8304, 0.8091], ["O", "9b", 0.1734, 0.8266, 0.4093], ["O", "9b", 0.1844, 0.8156, 0.2084], ["O", "9b", 0.185, 0.815, 0.6084], ["O", "9b", 0.1875, 0.8125, 0.0086]]}}, "notes_on_the_results": {"notes": ["Through its 4 to 6 O, each Mg shares edges with 0 to 6 Al, and corners with 0 to 3 Mg (Mg–O–Mg 118 to 119°) and 3 to 12 Al. Through its 4 to 6 O, each Al shares edges with 0 to 2 Mg and 0 to 6 Al, and corners with 3 to 6 Mg and 0 to 9 Al (Al–O–Al 123 to 125°).", "The crystal lies 16 meV per atom above another structure of this formula, a measured one (COD 9005807) in space group Fd-3m. That structure has a formation energy of −3.254 eV per atom and 9.4 Å³ per atom, and is listed with 14 atoms in its primitive cell. On its own mesh of k-points, that structure's gap is 6.2 eV in r²SCAN.", "No moments survive from a start with parallel spins.", "The band gap is direct, at Γ. The valence bands are as high at a point near k = (0.13, 0, 0.33), to within 0.01 eV. Here k is in the reciprocal axes of the conventional cell."]}, "run_times": {"relaxation_and_ground_state": ["The learned potential PET-MAD, first guess at the structure, which DFT may not use (70 atoms): 35 s on 4 vCPUs (AMD EPYC).", "r²SCAN single point, 2 runs (70 atoms): 9 s (16 k-points, spin-polarised) and 45 s (100 k-points) on 16 vCPUs (AMD EPYC).", "r²SCAN relaxation (70 atoms, 16 k-points, 5 steps): 21 s on 16 vCPUs (AMD EPYC).", "r²SCAN single point with band energies, 2 runs (70 atoms, 16 k-points): 14 s (bands at 19 k-points) and 15 s (bands at 14 k-points) on 16 vCPUs (AMD EPYC).", "Together these used 30 vCPU-minutes."]}}